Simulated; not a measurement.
{"formula": "NiHf2N2", "space_group": "I4/mmm", "property": "optical response and colour of a metal", "method": {"name": "r²SCAN", "program": "dft", "known_error": "In our tests on 21 metals, its reflectance near 633 nm missed the measured one by 4 percentage points in the median, but by 19 to 28 in copper, TiN and AuAl₂, and in an earlier test by 38 in VN."}, "notes": ["The spectrum is that of independent particles, without local fields or spin–orbit coupling. The free electrons' damping isn't calculated, but taken as 0.1 eV. The transitions between bands are smeared by 0.1 eV, and their lifetimes, which would smooth peaks and dips, are left out.", "A reflectance is a flat surface's at normal incidence, and the colour is that of its mirror reflection in daylight. They and ε are means over polarisations. The film is free-standing and has that mean ε, and the sunlight is AM1.5G. The sphere is far smaller than the wavelength, and a value for a range is a mean over photon energy. The dip is the lowest clear local minimum from 390 to 750 nm, and its place is only rough.", "The lowest plasmon is taken as the first energy at which ε₁ rises through zero with an ε₂ under 2, or under 5 if that zero is sharp. The strongest peak of energy loss can lie far higher. Over 8 eV ε₁ often grazes zero, so the plasmon can be many eV wide, and another zero could have counted. Its energy hasn't been tested against measurement."], "values": {"unscreened_plasma_energy_of_free_electrons_eV": 4.98, "least_unscreened_plasma_energy_over_polarisations_eV": 3.76, "polarisation_of_plasmon_and_onset": "across c", "lowest_plasmon_eV": 18.69, "interband_onset_eV": null, "reflectance_percent": {"450 nm": 29, "550 nm": 32, "633 nm": 37, "650 nm": 38}, "permittivity_at_633_nm": {"ε1": 2.8, "ε2": 8.1}, "dip_in_reflectance": {"wavelength_nm": 480, "reflectance_percent": 27}, "interband_ε2": {"0.5 eV": 20, "0.75 eV": 13, "1 eV": 9.4, "1.25 eV": 8.3, "1.5 eV": 7.2, "2 eV": 7.8, "3 eV": 7.5, "5 eV": 9.1}, "colour_CIELAB": {"L*": 64, "a*": 3, "b*": 5, "C*": 6}, "sunlight_absorbed_by_an_opaque_piece_percent": 50, "daylight_through_a_10_nm_film_percent": 47, "width_of_hyperbolic_range_eV": 0.0, "absorption_of_a_small_sphere_in_water_um2_per_um3": {"400 to 700 nm": 19, "700 to 1350 nm": 12}, "mean_interband_ε2_from_800_to_2500_nm": 11}, "structure": {"cell": {"a": 3.159, "c": 11.702}, "sites": [["Ni", "2a", 0, 0, 0], ["Hf", "4e", 0, 0, 0.3554], ["N", "4e", 0, 0, 0.1646]], "relaxed_in": "r²SCAN", "starting_structure": "a calculated one, made by putting other elements into a structure from the Materials Project or the Crystallography Open Database and relaxing it with the learned potential PET-OMat"}, "ground_state": {"method": "r²SCAN", "program": "dft", "energy_above_hull_meV_per_atom": 0, "magnetic_order": "none"}, "notes_on_the_results": {"notes": ["The free electrons' plasma energy is 4.98 eV (5.5 across c and 3.8 along c). The plasmon is given for light polarised across c, where the crystal conducts best. That polarisation's ε₁ first rises through zero at 2.01 eV, but with an ε₂ of 5.3 that is too damped to count as a plasmon. The lowest zero that is sharp, or has little loss, is the plasmon at 18.69 eV.", "Up to 8 eV, the mean ε₂ of the transitions between bands has a local peak of 11 at 5.4 eV. For light polarised across c, the ε₂ of the transitions between bands is already over 1 at 0.3 eV, the lowest energy that is looked at, so no onset is given. A clear window, in which it stays under 1 just above the plasmon, is looked for only where the plasmon lies under 5 eV.", "At 633 nm, by axis, ε is −0.44 + 5.4i across c and 9.1 + 14i along c. Depending on the polarisation, it reflects 34% across c and 42% along c, a contrast of 8 points.", "Between 0.5 and 5 eV, a small sphere of it in water absorbs with its most prominent peak at 1.80 eV, where its cross-section for each volume is 23 μm² per μm³ and ε is −1.8 + 5.7i for the polarisation that absorbs most. By 5 eV that cross-section has risen further, to 36. The sphere's plasmon needs ε₁ near −3.5 and a small ε₂.", "From 0.94 eV to 2.01 eV, ε₁ is negative for one polarisation and positive for another, and that is the widest of several such stretches. But to count as hyperbolic it has to be larger in size than ε₂ in both, and no such range is 0.05 eV wide. Within that stretch it comes nearest at 1.58 eV, where ε is −4.4 + 6.0i across c and 8.6 + 12i along c."]}, "run_times": {"this_property": ["r²SCAN single point with independent-particle optics (5 atoms, 1,125 k-points, 77 bands, k·p interpolation between the k-points): 46 s on 4 vCPUs (AMD EPYC)."]}}